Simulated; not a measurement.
{"formula": "Na3Y(CO3)3", "space_group": "Ama2", "property": "electric field gradients and quadrupole couplings", "method": {"name": "r²SCAN", "program": "dft", "known_error": "In our tests on 74 crystals, 83 quadrupole couplings of various elements lay typically 10% from the measured ones, and within 25% four times in five, though small ones can be far off."}, "notes": ["The gradients are for atoms at rest. Vzz is the tensor's principal value of largest size. A coupling is the size of eQVzz/h, for the isotope's tabulated quadrupole moment Q (Stone, IAEA, INDC(NDS)-0833, 2021). A site's number counts its element's sites in the structure's order.", "The remaining notes are on the crystal's structure and ground state.", "The gap in r²SCAN is typically 20 to 30% too narrow, by our tests."], "caution": "Some of these results are doubtful; see the notes after them.", "values": {"sites": {"Na1": {"Vzz_1e21_V_per_m2": -0.8, "asymmetry": 0.06, "Vzz_axis": "along b", "isotope": "23Na", "quadrupole_coupling_size_MHz": 2.01, "highest_NQR_line_MHz": 1.01}, "Na2": {"Vzz_1e21_V_per_m2": -0.92, "asymmetry": 0.46, "Vzz_axis": "at 38° to its shortest bond (to O)", "isotope": "23Na", "quadrupole_coupling_size_MHz": 2.3, "highest_NQR_line_MHz": 1.19}, "Na3": {"Vzz_1e21_V_per_m2": -0.69, "asymmetry": 0.89, "Vzz_axis": "towards a neighbouring O", "isotope": "23Na", "quadrupole_coupling_size_MHz": 1.72, "highest_NQR_line_MHz": 0.969}, "Y": {"Vzz_1e21_V_per_m2": -1.71, "asymmetry": 0.63}, "C1": {"Vzz_1e21_V_per_m2": 2.79, "asymmetry": 0.14}, "C2": {"Vzz_1e21_V_per_m2": 3.01, "asymmetry": 0.11}, "O1": {"Vzz_1e21_V_per_m2": 12.0, "asymmetry": 0.69, "isotope": "17O", "quadrupole_coupling_size_MHz": 7.42, "highest_NQR_line_MHz": 2.07}, "O2": {"Vzz_1e21_V_per_m2": 11.5, "asymmetry": 0.71, "isotope": "17O", "quadrupole_coupling_size_MHz": 7.13, "highest_NQR_line_MHz": 1.98}, "O3": {"Vzz_1e21_V_per_m2": 12.7, "asymmetry": 0.87, "isotope": "17O", "quadrupole_coupling_size_MHz": 7.89, "highest_NQR_line_MHz": 2.13}, "O4": {"Vzz_1e21_V_per_m2": 11.1, "asymmetry": 0.83, "isotope": "17O", "quadrupole_coupling_size_MHz": 6.85, "highest_NQR_line_MHz": 1.86}, "O5": {"Vzz_1e21_V_per_m2": 11.5, "asymmetry": 0.72, "isotope": "17O", "quadrupole_coupling_size_MHz": 7.12, "highest_NQR_line_MHz": 1.97}, "O6": {"Vzz_1e21_V_per_m2": 12.5, "asymmetry": 0.86, "isotope": "17O", "quadrupole_coupling_size_MHz": 7.76, "highest_NQR_line_MHz": 2.1}}}, "structure": {"cell": {"a": 9.85, "b": 10.883, "c": 7.03}, "sites": [["Na", "4a", 0, 0, 0], ["Na", "4b", 0.25, 0.0189, 0.3154], ["Na", "4b", 0.25, 0.2967, 0.4292], ["Y", "4b", 0.25, 0.2281, 0.9279], ["C", "4b", 0.25, 0.0129, 0.7019], ["C", "8c", 0.0016, 0.293, 0.7553], ["O", "4b", 0.25, 0.0116, 0.888], ["O", "4b", 0.25, 0.1183, 0.6208], ["O", "4b", 0.25, 0.4126, 0.1079], ["O", "8c", 0.0135, 0.191, 0.8434], ["O", "8c", 0.1099, 0.3586, 0.732], ["O", "8c", 0.1139, 0.1686, 0.1957]], "relaxed_in": "r²SCAN", "starting_structure": "a measured one from the Crystallography Open Database"}, "ground_state": {"method": "r²SCAN", "program": "dft", "energy_above_hull_meV_per_atom": 0, "magnetic_order": "none"}, "notes_on_the_results": {"notes": ["Where the asymmetry is near 1, Vzz's sign and axis say little."]}, "run_times": {"this_property": ["r²SCAN single point with electric field gradients (32 atoms, 108 k-points): 12 s on 16 vCPUs (AMD EPYC)."]}}